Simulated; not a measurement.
{"formula": "RbNdO2", "space_group": "R-3m", "property": "phonon spectrum", "method": {"name": "harmonic phonons by finite displacements in r²SCAN", "program": "Our DFT code for the forces and phonopy 4.13 for the interpolation, with our own scripts for the force constants and sums", "known_error": "In our tests of r²SCAN on insulators without moments, the highest optical frequency at Γ, without any longitudinal shift, was typically 1.3% from the measured one (91 crystals) and the entropy at 298 K 1.2% (62), with nine in ten within about 6 and 4%, but one soft polar mode was 30% too low."}, "notes": ["The force constants are from frozen waves at 8 distinct wavevectors, on a superlattice that is at least 14 Å across.", "The LO–TO splitting is from Born charges and ε∞ found by perturbation theory in our DFT code with r²SCAN.", "The optical frequencies at Γ are without the shift of the longitudinal modes.", "The sums over the modes are given whether or not the crystal survives to each temperature, and leave out anharmonicity and thermal expansion.", "The sums also lack the part of the 4f electrons that are held in the core.", "An instability between the calculated wavevectors could be missed, as could a weak one to a uniform strain.", "The Debye temperature is that of a Debye spectrum with the same mean frequency, and can lie far from the usual one, which rests on the sound waves.", "The dispersion's lines are in the reciprocal axes of the conventional cell, and run from Γ up to the wave that doubles the primitive cell. A point with * is interpolated, which is least sure for the lowest branches, and can make a real mode imaginary. At ζ = 0 the longitudinal modes have their shift for that direction.", "Wavevectors q are in the reciprocal axes of the conventional cell.", "Our tests of these vibrations against measurement had no crystal with a partly filled 4f shell in the core.", "The remaining notes are on the crystal's structure and ground state.", "Nd is calculated as trivalent, with its 4f electrons held in the core, so their moment and levels are left out. Its PAW file is pslibrary's, regenerated with an added f projector that was set by agreement with VASP.", "The gap in r²SCAN is usually too narrow, but the 4f levels that are left out, above all Pr's and Tb's, can really lie inside a wide gap, and make the real one narrower still."], "structure": {"cell": {"a": 3.647, "c": 19.679}, "sites": [["Rb", "3a", 0, 0, 0], ["Nd", "3b", 0, 0, 0.5], ["O", "6c", 0, 0, 0.2275]], "relaxed_in": "r²SCAN", "starting_structure": "a measured one from the Crystallography Open Database"}, "values": {"has_imaginary_modes": false, "highest_frequency_cm-1": 488, "optical_frequencies_at_gamma_cm-1": [66, 66, 136, 210, 210, 306, 336, 336, 446], "highest_longitudinal_frequency_at_gamma_cm-1": 483, "frequencies_at_zone_boundary_cm-1": {"q = (0, 0, 3/2)": [42, 42, 55, 55, 94, 130, 215, 215, 334, 334, 449, 459], "q = (0, 1/2, 1)": [68, 73, 97, 111, 129, 198, 255, 272, 313, 319, 327, 476], "q = (1/2, 0, 1/2)": [70, 98, 104, 110, 112, 200, 259, 304, 305, 316, 333, 465]}, "dispersion_cm-1": {"(ζ, 0, 0)": {"ζ = 0": [0, 0, 0, 66, 67, 136, 210, 306, 336, 336, 446, 483], "ζ = 3/8*": [67, 77, 105, 107, 123, 187, 250, 276, 320, 331, 340, 475], "ζ = 3/4": [61, 65, 87, 98, 118, 152, 237, 265, 318, 325, 399, 466], "ζ = 9/8*": [51, 59, 65, 79, 89, 129, 223, 280, 316, 328, 435, 460], "ζ = 3/2": [68, 73, 97, 111, 129, 198, 255, 272, 313, 319, 327, 476]}, "(ζ, ζ, 0)": {"ζ = 0": [0, 0, 0, 66, 67, 136, 210, 306, 336, 336, 446, 483], "ζ = 1/6*": [60, 66, 94, 104, 130, 160, 259, 263, 318, 341, 368, 478], "ζ = 1/4": [74, 88, 103, 116, 142, 192, 256, 289, 313, 329, 334, 462], "ζ = 1/3*": [82, 94, 96, 112, 180, 180, 266, 296, 297, 326, 342, 454], "ζ = 1/2": [68, 73, 97, 111, 129, 198, 255, 272, 313, 319, 327, 476]}, "(0, 0, ζ)": {"ζ = 0": [0, 0, 0, 66, 66, 163, 210, 210, 336, 336, 446, 460], "ζ = 3/8*": [14, 14, 30, 65, 65, 160, 211, 211, 336, 336, 446, 460], "ζ = 3/4*": [27, 27, 58, 62, 62, 151, 212, 212, 335, 335, 447, 460], "ζ = 9/8*": [37, 37, 58, 58, 82, 138, 214, 214, 334, 334, 448, 459], "ζ = 3/2": [42, 42, 55, 55, 94, 130, 215, 215, 334, 334, 449, 459]}}, "density_of_states": {"bin_width_cm-1": 25, "percent_of_modes": [0, 1, 11, 14, 11, 5, 2, 5, 1, 2, 9, 4, 12, 8, 2, 1, 1, 1, 7, 2]}, "mean_frequency_cm-1": 220, "mean_frequency_by_element_cm-1": {"Rb": 90, "Nd": 138, "O": 326}, "debye_temperature_of_the_mean_frequency_K": 422, "widest_gap_cm-1": 10, "branch_groups": [{"branches": 6, "range_cm-1": [0, 200], "kinetic_energy_percent": {"Rb": 50, "Nd": 46}}, {"branches": 6, "range_cm-1": [210, 488], "kinetic_energy_percent": {"O": 96}}], "zero_point_energy_meV_per_atom": 40.9, "vibrational_free_energy_meV_per_atom": {"50 K": 40, "100 K": 37, "200 K": 20, "298 K": -6, "600 K": -128, "1000 K": -348}, "vibrational_entropy_J_per_K_mol_atoms": {"50 K": 3.5, "100 K": 10.1, "200 K": 21.5, "298 K": 29.9, "600 K": 46.3, "1000 K": 58.8}, "isochoric_heat_capacity_J_per_K_mol_atoms": {"50 K": 6.5, "100 K": 12.9, "200 K": 19.7, "298 K": 22.2, "600 K": 24.2, "1000 K": 24.7}, "isochoric_specific_heat_at_298_K_J_per_g_K": 0.34, "mean_on_site_force_constant_N_per_m": {"Rb": 45, "Nd": 201, "O": 107}, "rms_displacement_along_one_axis_at_298_K_Å": {"Rb": 0.116, "Nd": 0.073, "O": 0.088}, "rms_displacement_along_one_axis_at_0_K_Å": {"Rb": 0.049, "Nd": 0.033, "O": 0.06}, "rms_displacement_by_axis_at_298_K_Å": {"Rb": {"c": 0.106, "perpendicular to c": 0.121}, "Nd": {"c": 0.086, "perpendicular to c": 0.066}, "O": {"c": 0.092, "perpendicular to c": 0.085}}}, "ground_state": {"method": "r²SCAN", "program": "our DFT code", "energy_above_hull_meV_per_atom": 0, "magnetic_order_without_4f_moments": "none"}, "notes_on_the_results": {"notes": ["The zone's boundary is listed only where a wave doubles the cell. The softest mode there has 87% of its kinetic energy on Nd and 13% on O, and moves the atoms mostly perpendicular to c. Nd moves furthest."]}, "run_times": {"this_property": ["Our DFT code, r²SCAN single point, 19 runs: from 8 s (4 atoms, 256 k-points) to 30 s (8 atoms, 128 k-points) on 4 vCPUs (AMD EPYC), summing to 6.3 min.", "Our DFT code, r²SCAN single point, 15 runs (16 atoms, 64 k-points): 10 to 19 s each on 16 vCPUs (AMD EPYC), summing to 3.5 min.", "Our DFT code, r²SCAN DFPT permittivity and Born charges with their ground state (4 atoms, 196 k-points, 256-point k-mesh for the field's response in a reduced basis, 672-point k-mesh for the sum of the electric susceptibility): 1.9 min on 4 vCPUs (AMD EPYC).", "phonopy, phonon spectrum and thermal properties from given force constants (4 atoms): 2 s on 4 vCPUs (AMD EPYC).", "phonopy, phonon density of states from given force constants (4 atoms): 3 s on 4 vCPUs (AMD EPYC).", "phonopy, phonon dispersion from given force constants (4 atoms): 2 s on 4 vCPUs (AMD EPYC).", "Together these used 90 vCPU-minutes."]}}